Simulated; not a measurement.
{"formula": "EuAsO2Br", "space_group": "P2_1/m", "property": "Mössbauer parameters", "of": {"nucleus": "151Eu"}, "method": {"name": "r²SCAN", "program": "dft", "known_error": "In our tests its isomer shifts missed 26 measured ones by 1.3 mm/s on average, of a range of 14."}, "notes": ["The parameters are for atoms at rest. Velocities are for the γ ray of 21.54 keV. The coupling is eQVzz, for the ground level's tabulated quadrupole moment Q of +903 mb (Stone, IAEA, INDC(NDS)-0833, 2021).", "The isomer shift is against EuF₃, from the density at the nucleus by a straight line that is fitted to the measured shifts of 26 sites. It spreads the shifts of Eu(II) about half as widely again as they are measured. For Eu(III) it has held only in oxides and a fluoride. Beside Cl and Br, r²SCAN left that ion partly divalent, and its shift 4 mm/s too low. We haven't compared this nucleus's calculated couplings with measured ones.", "Spin–orbit coupling is left out, which can move the gradients at and beside Eu. In our tests it moved some heavy elements' by next to nothing, and Bi's in Bi₂Se₃ by over half.", "The gradients are those of the magnetic state, whose order, uneven filling of the orbitals or slight distortion can give a site a gradient or an asymmetry that the structure's symmetry forbids.", "The remaining notes are on the crystal's structure and ground state.", "r²SCAN can make the volume of a compound of divalent Eu 5% too small.", "r²SCAN puts europium's filled 4f states too high, so the real gap may be much wider than r²SCAN's.", "r²SCAN can choose the wrong magnetic order, or give one to a crystal that really has none."], "caution": "The crystal's structure or ground state is in some doubt; see the notes after the results.", "structure": {"cell": {"a": 7.112, "b": 4.164, "c": 7.175, "beta": 103.66}, "sites": [["Eu", "2e", 0.1945, 0.25, 0.4242], ["As", "2e", 0.1254, 0.25, 0.9141], ["O", "2e", 0.9511, 0.25, 0.0668], ["O", "2e", 0.9873, 0.25, 0.6755], ["Br", "2e", 0.5727, 0.25, 0.2934]], "relaxed_in": "r²SCAN", "starting_structure": "a calculated one from the Open Quantum Materials Database"}, "values": {"sites": {"Eu": {"isomer_shift_mm_per_s": -13.1, "quadrupole_coupling_mm_per_s": 11.5, "Vzz_1e21_V_per_m2": 9.15, "asymmetry": 0.75, "Vzz_axis": "at 89° to its shortest bond (to O)"}}}, "ground_state": {"method": "r²SCAN", "program": "dft", "energy_above_hull_meV_per_atom": 78, "magnetic_order": "ferromagnetic", "kind_of_order_is_decided_in_this_method": false}, "notes_on_the_results": {"notes": ["No hyperfine field is given, since in our tests at Eu and Gd its contact part was 3 to 8 times the whole measured field.", "The remaining notes are on the crystal's structure and ground state.", "The magnetic order is undecided, since the lowest states are too close to rank with confidence."]}, "run_times": {"this_property": ["r²SCAN single point with electric field gradients (10 atoms, 224 k-points, spin-polarised): 25 s on 16 vCPUs (AMD EPYC)."]}}